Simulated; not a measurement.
{"series": "Binding of C₄H₄O₅²⁻, to give M(III) with 1 × L-malate, at a net charge of +1", "what_changes": "the element M", "about": "These values are gathered from the members' own records, and the series may have further members that aren't given here. A pair of members is compared in the methods that have both. The methods disagree on it if two put it in opposite orders, each by more than any stated margin, and it's otherwise too close to tell if one is within that margin. Signs are counted likewise. A percentage is null where the mean size is within the margin. Agreement between methods doesn't show that they're right.", "quantities": [{"quantity": "log₁₀ K of binding, with 12 outer waters", "methods_and_checks": ["Single points in def2-TZVPD and SMD water, with any CCSD(T) in a local approximation (DLPNO) and near its basis limit, on B3LYP-D4's structures and vibrations of the lowest forms that a learned potential proposed, at 25 °C. Any CCSD(T) has ωB97M-V's outer waters. All methods share their arrangements, which scatter by about 6 kJ/mol a solute, so small differences between members may be chance. Against 553 binding constants that were measured, or follow from measured constants, ωB97M-V's values with 12 outer waters were 2.5 powers of ten off on average (50% of their mean size), with a mean error of +1.8. The other methods' average misses were: PBE0-D3(BJ) 3.3, r²SCAN-D4 2.9, CCSD(T) 2.5 (on 131). Between like-charged cases that differ only in the ion or the ligand, the 2741 changes were off by 67% of their measured mean size, and 92% of the 1754 of a power of ten or more had the right sign. Within one oxidation state, the 2708 changes were off by 67% of their measured mean size, and 92% of the 1736 of a power of ten or more had the right sign. The check of ωB97M-V, whose marks were 2 powers of ten, 50% and 85%, was missed."], "members": [{"member": "Fe", "note": "[Fe(H₂O)₆]³⁺ + C₄H₄O₅²⁻ ⇌ [Fe(C₄H₄O₅)(H₂O)₄]⁺ + 2 H₂O.", "ωB97M-V": 10.9, "PBE0-D3(BJ)": 12.8, "r²SCAN-D4": 13.7}, {"member": "Ga", "note": "[Ga(H₂O)₆]³⁺ + C₄H₄O₅²⁻ ⇌ [Ga(C₄H₄O₅)(H₂O)₃]⁺ + 3 H₂O.", "ωB97M-V": 8.3, "PBE0-D3(BJ)": 9.9, "r²SCAN-D4": 8.7, "CCSD(T)": 11.4}, {"member": "Ru", "note": "[Ru(H₂O)₆]³⁺ + C₄H₄O₅²⁻ ⇌ [Ru(C₄H₄O₅)(H₂O)₄]⁺ + 2 H₂O.", "ωB97M-V": 11.2, "PBE0-D3(BJ)": 13.5, "r²SCAN-D4": 14.0}, {"member": "In", "note": "[In(H₂O)₆]³⁺ + C₄H₄O₅²⁻ ⇌ [In(C₄H₄O₅)(H₂O)₃]⁺ + 3 H₂O.", "ωB97M-V": 8.9, "PBE0-D3(BJ)": 10.2, "r²SCAN-D4": 9.5, "CCSD(T)": 11.7}, {"member": "Ce", "note": "[Ce(H₂O)₈]³⁺ + C₄H₄O₅²⁻ ⇌ [Ce(C₄H₄O₅)(H₂O)₆]⁺ + 2 H₂O.", "ωB97M-V": 10.3, "PBE0-D3(BJ)": 9.6, "r²SCAN-D4": 10.9}], "agreement": {"margin": 0.5, "all methods": {"on_each_member's_sign": {"agree": 5, "disagree": 0}, "on_each_pair's_order": {"agree": 6, "disagree": 1, "too_close_to_tell": 3}}, "PBE0-D3(BJ) against ωB97M-V": {"on_each_member's_sign": {"agree": 5, "disagree": 0}, "on_each_pair's_order": {"agree": 6, "disagree": 1, "too_close_to_tell": 3}, "mean_difference": 1.28, "mean_absolute_difference_as_percent_of_the_mean_size": 15.7, "mean_absolute_difference_in_changes_between_members_as_percent_of_their_mean_size": 84.6}, "r²SCAN-D4 against ωB97M-V": {"on_each_member's_sign": {"agree": 5, "disagree": 0}, "on_each_pair's_order": {"agree": 9, "disagree": 0, "too_close_to_tell": 1}, "mean_difference": 1.44, "mean_absolute_difference_as_percent_of_the_mean_size": 14.5, "mean_absolute_difference_in_changes_between_members_as_percent_of_their_mean_size": 89.7}, "CCSD(T) against ωB97M-V": {"on_each_member's_sign": {"agree": 2, "disagree": 0}, "on_each_pair's_order": {"agree": 0, "disagree": 0, "too_close_to_tell": 1}, "mean_difference": 2.95, "mean_absolute_difference_as_percent_of_the_mean_size": 34.3, "mean_absolute_difference_in_changes_between_members_as_percent_of_their_mean_size": 50.0}}}, {"quantity": "log₁₀ K of binding, with no outer waters", "methods_and_checks": ["Single points in def2-TZVPD and SMD water, with any CCSD(T) in a local approximation (DLPNO) and near its basis limit, on B3LYP-D4's structures and vibrations of the lowest forms that a learned potential proposed, at 25 °C. Each species' form was chosen by ωB97M-V, allowing for outer waters, and so needn't be its lowest without them, or in another method. Against 553 binding constants that were measured, or follow from measured constants, ωB97M-V's values with no outer waters were 9.3 powers of ten off on average (185% of their mean size), with a mean error of +9.3. The other methods' average misses were: PBE0-D3(BJ) 10.0, r²SCAN-D4 10.1, LC-ωPBE-D3(BJ) 10.4, CCSD(T) 9.1 (on 188). Between like-charged cases that differ only in the ion or the ligand, the 2741 changes were off by 121% of their measured mean size, and 93% of the 1754 of a power of ten or more had the right sign. Within one oxidation state, the 2708 changes were off by 120% of their measured mean size, and 93% of the 1736 of a power of ten or more had the right sign. The check of ωB97M-V, whose marks were 2 powers of ten, 50% and 85%, was missed."], "members": [{"member": "Fe", "note": "[Fe(H₂O)₆]³⁺ + C₄H₄O₅²⁻ ⇌ [Fe(C₄H₄O₅)(H₂O)₄]⁺ + 2 H₂O.", "ωB97M-V": 28.2, "PBE0-D3(BJ)": 29.1, "r²SCAN-D4": 31.2, "LC-ωPBE-D3(BJ)": 29.2}, {"member": "Ga", "note": "[Ga(H₂O)₆]³⁺ + C₄H₄O₅²⁻ ⇌ [Ga(C₄H₄O₅)(H₂O)₃]⁺ + 3 H₂O.", "ωB97M-V": 24.2, "PBE0-D3(BJ)": 24.2, "r²SCAN-D4": 23.7, "LC-ωPBE-D3(BJ)": 25.2, "CCSD(T)": 27.3}, {"member": "Ru", "note": "[Ru(H₂O)₆]³⁺ + C₄H₄O₅²⁻ ⇌ [Ru(C₄H₄O₅)(H₂O)₄]⁺ + 2 H₂O.", "ωB97M-V": 28.5, "PBE0-D3(BJ)": 29.6, "r²SCAN-D4": 31.2, "LC-ωPBE-D3(BJ)": 28.2}, {"member": "In", "note": "[In(H₂O)₆]³⁺ + C₄H₄O₅²⁻ ⇌ [In(C₄H₄O₅)(H₂O)₃]⁺ + 3 H₂O.", "ωB97M-V": 19.6, "PBE0-D3(BJ)": 19.6, "r²SCAN-D4": 19.3, "LC-ωPBE-D3(BJ)": 20.4, "CCSD(T)": 22.4}, {"member": "Ce", "note": "[Ce(H₂O)₈]³⁺ + C₄H₄O₅²⁻ ⇌ [Ce(C₄H₄O₅)(H₂O)₆]⁺ + 2 H₂O.", "ωB97M-V": 14.2, "PBE0-D3(BJ)": 13.2, "r²SCAN-D4": 14.0, "LC-ωPBE-D3(BJ)": 13.7}], "agreement": {"margin": 0.5, "all methods": {"on_each_member's_sign": {"agree": 5, "disagree": 0}, "on_each_pair's_order": {"agree": 9, "disagree": 0, "too_close_to_tell": 1}}, "PBE0-D3(BJ) against ωB97M-V": {"on_each_member's_sign": {"agree": 5, "disagree": 0}, "on_each_pair's_order": {"agree": 9, "disagree": 0, "too_close_to_tell": 1}, "mean_difference": 0.2, "mean_absolute_difference_as_percent_of_the_mean_size": 2.6, "mean_absolute_difference_in_changes_between_members_as_percent_of_their_mean_size": 13.7}, "r²SCAN-D4 against ωB97M-V": {"on_each_member's_sign": {"agree": 5, "disagree": 0}, "on_each_pair's_order": {"agree": 9, "disagree": 0, "too_close_to_tell": 1}, "mean_difference": 0.94, "mean_absolute_difference_as_percent_of_the_mean_size": 5.8, "mean_absolute_difference_in_changes_between_members_as_percent_of_their_mean_size": 26.9}, "LC-ωPBE-D3(BJ) against ωB97M-V": {"on_each_member's_sign": {"agree": 5, "disagree": 0}, "on_each_pair's_order": {"agree": 9, "disagree": 0, "too_close_to_tell": 1}, "mean_difference": 0.4, "mean_absolute_difference_as_percent_of_the_mean_size": 3.1, "mean_absolute_difference_in_changes_between_members_as_percent_of_their_mean_size": 11.6}, "CCSD(T) against ωB97M-V": {"on_each_member's_sign": {"agree": 2, "disagree": 0}, "on_each_pair's_order": {"agree": 1, "disagree": 0}, "mean_difference": 2.95, "mean_absolute_difference_as_percent_of_the_mean_size": 13.5, "mean_absolute_difference_in_changes_between_members_as_percent_of_their_mean_size": 6.5}}}, {"quantity": "the product's shortest bond from the centre to that ligand, in Å", "methods_and_checks": ["B3LYP-D4 in C-PCM water, with no outer waters. Each species' form was chosen by ωB97M-V, allowing for outer waters, and so needn't be its lowest without them, or in another method."], "members": [{"member": "Fe", "note": "In [Fe(C₄H₄O₅)(H₂O)₄]⁺.", "B3LYP-D4": 1.857}, {"member": "Ga", "note": "In [Ga(C₄H₄O₅)(H₂O)₃]⁺.", "B3LYP-D4": 1.931}, {"member": "Ru", "note": "In [Ru(C₄H₄O₅)(H₂O)₄]⁺.", "B3LYP-D4": 1.911}, {"member": "In", "note": "In [In(C₄H₄O₅)(H₂O)₃]⁺.", "B3LYP-D4": 2.128}, {"member": "Ce", "note": "In [Ce(C₄H₄O₅)(H₂O)₆]⁺.", "B3LYP-D4": 2.446}]}]}